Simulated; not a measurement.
{"formula": "Mg4PdAu3", "space_group": "R-3m", "property": "Mössbauer parameters", "of": {"nucleus": "197Au"}, "method": {"name": "r²SCAN", "program": "dft", "known_error": "Those of linear gold(I) were 11 to 38% too small, and those of square-planar gold(III) up to 1.9 mm/s off, most of all where the measured one is near zero."}, "notes": ["Spin–orbit coupling is left out, which can move the gradients at and beside Au. In our tests it moved some heavy elements' by next to nothing, and Bi's in Bi₂Se₃ by over half.", "The line was fitted to shifts from −1.47 to +2.45 mm/s, so one outside that range may be further off."], "caution": "Some of these results are doubtful; see the notes after them.", "values": {"sites": {"Au1": {"isomer_shift_mm_per_s": null, "quadrupole_splitting_mm_per_s": 0.15, "Vzz_1e21_V_per_m2": 1.42, "asymmetry": 0, "Vzz_axis": "along c (towards a neighbouring Mg)"}, "Au2": {"isomer_shift_mm_per_s": null, "quadrupole_splitting_mm_per_s": 0.06, "Vzz_1e21_V_per_m2": 0.53, "asymmetry": 0, "Vzz_axis": "along c (towards a neighbouring Mg)"}}}, "structure": {"cell": {"a": 4.578, "c": 22.526}, "sites": [["Mg", "6c", 0, 0, 0.1241], ["Mg", "6c", 0, 0, 0.3745], ["Pd", "3a", 0, 0, 0], ["Au", "3b", 0, 0, 0.5], ["Au", "6c", 0, 0, 0.2526]], "relaxed_in": "r²SCAN", "starting_structure": "a calculated one from the Alexandria database"}, "ground_state": {"method": "r²SCAN", "program": "dft", "energy_above_hull_meV_per_atom": 0, "magnetic_order": "none"}, "notes_on_the_results": {"notes": ["The parameters are for atoms at rest. Velocities are for the γ ray of 77.3 keV. The splitting has the sign of eQVzz, for the ground level's tabulated quadrupole moment Q of +547 mb (Stone, IAEA, INDC(NDS)-0833, 2021). A site's number counts its element's sites in the structure's order.", "At Au1 the isomer shift comes out as +4.55 mm/s.", "At Au2 the isomer shift comes out as +4.25 mm/s.", "At Au2, a coarser mesh of k-points changes the quadrupole splitting by 0.01 mm/s.", "By Löwdin's projections in the DFT code, Au1's d orbitals hold 9.84 electrons, and dxy + dx²−y² − (dxz + dyz)/2 − dz² is 0.00, with z along the axis of Vzz; Au2's d orbitals hold 9.83 electrons, and dxy + dx²−y² − (dxz + dyz)/2 − dz² is 0.00, with z along the axis of Vzz. These counts move charge from anions to cations, so they compare only between sites with like neighbours, and to about 0.03 electron. A positive imbalance makes Vzz more positive, but uneven p orbitals, which aren't counted, often outweigh it.", "The isomer shift is against a source in Pt, from the density at the nucleus by a straight line that is fitted to the measured shifts of 12 sites. It misses those by nearly a fifth of their range, so the shift isn't given as a value."]}, "run_times": {"this_property": ["r²SCAN single point with electric field gradients (8 atoms, 2,916 k-points): 1.9 min on 4 vCPUs (Intel Xeon).", "r²SCAN single point with electric field gradients on a coarser k-mesh as a check (8 atoms, 1,372 k-points): 43 s on 4 vCPUs (Intel Xeon).", "r²SCAN single point (8 atoms, 864 k-points): 27 s on 4 vCPUs (AMD EPYC).", "Together these used 12 vCPU-minutes."]}}